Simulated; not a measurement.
{"material": "amorphous Si₆₄Al₃₆ oxynitride with 8% N", "family": "silicate glasses and oxynitrides", "design": {"base": "Si", "second": "Al", "second_percent": 36, "third": null, "third_percent": 0, "fourth": null, "fourth_percent": 0, "nitrogen": 8}, "nominal_atomic_percent": {"Al": 13.09, "N": 5.09, "O": 58.55, "Si": 23.27}, "method": "One cell of this glass, which learned potentials quenched from the melt and DFT then relaxed. One cell's values scatter about the glass's. Springs kept the hot anions from pairing. So fast a quench leaves more disorder than a real glass has, and the composition may really crystallise or unmix. VASP then calculated the cells in r²SCAN+rVV10 at one k-point, without spin. A cell counts as relaxed if no force is over 0.15 eV/Å. A learned potential proposes how the ions follow a strain or a field, and directions in which it slides are pinned. That can leave one cell's modulus a fifth too high. The moduli are Voigt's averages, an upper bound. Neighbours are counted within 1.32 times the cation's usual distance to its three nearest anions, and their means are over the cations. The mean bond length averages each kind of bond's median. The formation energy is from the elements' crystals and molecules, whose runs had their own cutoff and k-meshes, with no correction. The electrons' responses are plain r²SCAN's. The spectrum is of independent electrons on a finer mesh, with the empty bands raised by HSE06's shift. Tauc's line is fitted where α is 30,000 to 200,000 per cm, and no gap is given where it ends well below the cells' lowest transitions. The index is at 633 nm, from ε∞ in a finite field, with that spectrum's dispersion.", "check_against_measurements": {"summary": "Against measurements on dense films and bulk glasses of oxides and oxynitrides, this method's mean error, and its root-mean-square error in a change, were: density 1% low and 5% (45 cases); Young's modulus 18% low and 21% (29 cases); index 1% high and 3% (34 cases); dielectric constant κ 3% low and 37% (76 cases); Tauc gap 13% low and 23% (31 cases, and 1 with no value). Over amorphous materials of all sorts, they were 1% high and 2% for 50 bond lengths, and 1% high and 13% for 53 coordination numbers. No formation energy or thermal conductivity was compared.", "properties": {"density": {"bar": "met", "least_change_taken_as_resolved": "12%"}, "Young's modulus": {"bar": "missed, with an error in a change of 21% (23% among films), against a bar of 11% and 64% for predicting no change", "least_change_taken_as_resolved": "26%"}, "refractive index": {"bar": "missed, with an error in a change of 4.1% among films, against a bar of 3.5% and 19% for predicting no change", "least_change_taken_as_resolved": "7%"}, "dielectric constant κ": {"bar": "missed, with an error in a change of 37% (45% among films), against a bar of 15% and 90% for predicting no change", "least_change_taken_as_resolved": "57%"}, "Tauc gap": {"bar": "missed, with an error in a change of 23%, against a bar of 9% and 39% for predicting no change", "least_change_taken_as_resolved": "26%"}, "mean bond length": {"bar": "missed, with an error in a change of 2.7% among films, against a bar of 2% and 22% for predicting no change", "least_change_taken_as_resolved": "4%"}, "mean coordination number": {"bar": "missed, with an error in a change of 13% (15% among films), against a bar of 10% and 69% for predicting no change", "least_change_taken_as_resolved": "17%"}}}, "atoms_in_the_cell": {"Al": 13, "N": 5, "O": 58, "Si": 23}, "density_g_per_cm3": 2.677, "mean_coordination": 4.139, "mean_bond_length_angstrom": 1.705, "formation_energy_ev_per_atom": -2.866, "failures": ["It gave no elastic constants. They came out unstable, which this method's noise can cause."], "structure_from_the_learned_potential": {"cubic_cell_side_angstrom": 10.753, "positions_angstrom": {"Al": [[8.397, 9.382, 3.568], [2.478, 1.369, 2.502], [1.851, 6.868, 1.047], [7.192, 5.774, 0.824], [9.216, 9.992, 10.377], [0.055, 8.704, 2.384], [9.956, 7.453, 10.727], [4.846, 4.293, 5.878], [6.937, 4.398, 3.755], [9.926, 4.109, 4.715], [9.388, 6.259, 2.423], [2.729, 4.127, 0.953], [2.669, 5.706, 3.906]], "N": [[5.708, 2.733, 5.453], [6.964, 10.167, 2.74], [2.968, 3.925, 9.869], [4.039, 1.913, 3.315], [3.202, 1.759, 5.938]], "O": [[2.061, 8.567, 1.445], [10.185, 0.677, 5.47], [9.036, 8.414, 9.394], [7.939, 1.418, 6.519], [1.569, 2.934, 1.864], [1.938, 0.097, 7.645], [0.242, 6.909, 1.824], [10.566, 8.067, 5.936], [4.215, 9.519, 2.8], [2.027, 3.141, 7.487], [8.323, 7.416, 7.004], [5.067, 7.22, 9.132], [0.742, 6.694, 10.184], [4.335, 8.93, 0.255], [9.976, 0.785, 10.208], [9.87, 10.339, 3.028], [9.004, 10.08, 7.599], [10.039, 3.205, 0.704], [7.067, 4.889, 10.076], [2.813, 0.299, 1.191], [3.987, 6.769, 4.099], [8.136, 9.813, 5.216], [6.122, 3.453, 2.554], [6.082, 8.269, 4.273], [10.193, 9.038, 0.719], [10.259, 4.612, 2.977], [5.144, 7.305, 6.528], [9.187, 7.889, 3.131], [4.029, 9.306, 7.857], [2.351, 8.709, 5.982], [4.299, 4.419, 7.505], [1.08, 8.881, 3.767], [4.113, 2.914, 0.894], [6.635, 9.002, 8.057], [5.69, 1.098, 1.187], [10.096, 2.2, 3.278], [9.542, 5.596, 5.487], [5.942, 5.438, 4.948], [7.728, 5.458, 2.617], [10.49, 6.354, 7.871], [1.392, 6.436, 4.765], [5.215, 0.012, 4.868], [3.642, 1.533, 8.933], [7.184, 3.761, 7.491], [7.538, 10.169, 0.04], [1.43, 0.825, 3.726], [8.188, 1.549, 1.28], [3.296, 6.485, 0.121], [2.207, 5.85, 8.026], [8.813, 6.409, 0.684], [2.424, 5.37, 2.167], [8.144, 3.539, 4.894], [3.156, 4.304, 5.056], [1.547, 8.376, 8.431], [0.691, 3.385, 5.239], [8.324, 2.655, 9.536], [5.806, 6.777, 0.91], [5.706, 2.806, 9.498]], "Si": [[5.13, 2.301, 2.102], [2.917, 4.464, 8.306], [5.588, 9.719, 3.621], [1.08, 6.843, 8.599], [10.693, 3.23, 2.166], [1.189, 8.014, 5.061], [4.656, 7.348, 10.708], [2.166, 3.141, 5.734], [9.123, 2.012, 0.025], [10.615, 0.735, 3.9], [7.11, 0.295, 1.308], [8.825, 0.102, 6.178], [5.233, 8.21, 7.883], [5.297, 7.037, 4.94], [2.78, 1.461, 7.577], [9.733, 6.801, 6.492], [7.084, 3.606, 9.15], [3.357, 9.547, 1.406], [2.461, 9.302, 7.462], [7.258, 2.803, 6.152], [4.184, 2.722, 9.93], [4.593, 1.519, 4.88], [8.216, 8.696, 7.982]]}}, "structure_relaxed_by_dft": {"cubic_cell_side_angstrom": 10.736, "positions_angstrom": {"Al": [[8.348, 9.381, 3.569], [2.449, 1.423, 2.446], [1.807, 6.864, 1.118], [7.206, 5.726, 0.83], [9.224, 9.986, 10.358], [10.728, 8.71, 2.416], [9.96, 7.442, 0.01], [4.841, 4.278, 5.808], [6.947, 4.38, 3.75], [9.908, 4.086, 4.696], [9.359, 6.246, 2.441], [3.01, 4.489, 0.806], [2.634, 5.693, 3.935]], "N": [[5.707, 2.712, 5.417], [6.935, 10.167, 2.712], [3.027, 3.94, 9.783], [4.037, 1.903, 3.279], [3.204, 1.739, 5.917]], "O": [[2.06, 8.55, 1.44], [10.173, 0.659, 5.469], [9.052, 8.388, 9.397], [7.93, 1.415, 6.528], [1.578, 2.94, 1.889], [1.917, 0.106, 7.639], [0.2, 6.929, 1.838], [10.525, 8.061, 5.957], [4.205, 9.492, 2.773], [2.041, 3.141, 7.45], [8.288, 7.384, 7.017], [4.966, 7.128, 9.116], [0.781, 6.681, 10.202], [4.287, 8.843, 0.24], [9.987, 0.796, 10.222], [9.829, 10.332, 3.038], [8.962, 10.048, 7.605], [10.015, 3.236, 0.715], [7.034, 4.861, 10.063], [2.828, 0.314, 1.156], [3.969, 6.742, 4.113], [8.092, 9.805, 5.216], [6.143, 3.443, 2.545], [6.075, 8.248, 4.235], [10.175, 9.04, 0.736], [10.248, 4.627, 2.979], [5.151, 7.301, 6.515], [9.13, 7.883, 3.142], [4.005, 9.266, 7.88], [2.334, 8.704, 5.992], [4.309, 4.451, 7.422], [1.059, 8.847, 3.768], [4.17, 3.031, 0.873], [6.604, 8.928, 8.133], [5.665, 1.118, 1.133], [10.073, 2.223, 3.285], [9.519, 5.576, 5.483], [5.951, 5.43, 4.918], [7.721, 5.445, 2.615], [10.461, 6.326, 7.883], [1.387, 6.422, 4.831], [5.196, 10.727, 4.856], [3.628, 1.514, 8.924], [7.187, 3.765, 7.464], [7.539, 10.162, 0.02], [1.432, 0.814, 3.688], [8.166, 1.564, 1.27], [3.326, 6.316, 0.252], [2.22, 5.874, 8.004], [8.807, 6.382, 0.681], [2.368, 5.387, 2.212], [8.136, 3.526, 4.883], [3.151, 4.268, 5.006], [1.511, 8.374, 8.442], [0.683, 3.371, 5.237], [8.336, 2.653, 9.505], [5.811, 6.73, 0.921], [5.712, 2.761, 9.427]], "Si": [[5.124, 2.319, 2.075], [2.936, 4.474, 8.229], [5.571, 9.704, 3.6], [1.072, 6.829, 8.599], [10.723, 3.246, 2.162], [1.17, 8.005, 5.082], [4.655, 7.279, 10.706], [2.165, 3.109, 5.691], [9.128, 2.034, 0.032], [10.598, 0.754, 3.894], [7.086, 0.311, 1.279], [8.807, 0.095, 6.181], [5.199, 8.161, 7.894], [5.296, 7.023, 4.927], [2.777, 1.462, 7.561], [9.702, 6.775, 6.499], [7.084, 3.586, 9.115], [3.34, 9.539, 1.39], [2.437, 9.295, 7.475], [7.247, 2.793, 6.137], [4.195, 2.714, 9.897], [4.583, 1.502, 4.842], [8.191, 8.658, 8.007]]}}, "run_times": ["melt and quench on the learned potential PET-MAD-S 1.6 (with VASP's single points, to correct its pressure), 6 runs (99 atoms): 6,602 to 10,008 s each on 4 vCPUs (AMD EPYC).", "r²SCAN+rVV10 relaxation in VASP, 6 runs (99 atoms): 216 to 898 s each on 16 vCPUs (AMD EPYC, Intel Xeon).", "r²SCAN response to a field in VASP, 4 runs (99 atoms): 564 to 1,256 s each on 16 vCPUs (AMD EPYC, Intel Xeon).", "r²SCAN+rVV10 force constants in VASP, 4 runs (99 atoms): 355 to 768 s each on 16 vCPUs (AMD EPYC, Intel Xeon).", "r²SCAN+rVV10 elastic constants in VASP, 5 runs (99 atoms): 585 to 1,316 s each on 16 vCPUs (AMD EPYC, Intel Xeon).", "HSE06 levels in VASP, 4 runs (99 atoms): 80 to 131 s each on 16 vCPUs (AMD EPYC, Intel Xeon).", "r²SCAN optical spectrum in VASP, 4 runs (99 atoms): 313 to 477 s each on 16 vCPUs (Intel Xeon).", "r²SCAN+rVV10 elastic constants in VASP, with no result: 603 s on 16 vCPUs (Intel Xeon)."]}